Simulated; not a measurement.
{"formula": "IrAu2Sn6", "space_group": "Immm", "property": "Mössbauer parameters", "of": {"nucleus": "197Au"}, "method": {"name": "r²SCAN", "program": "dft", "known_error": "Those of linear gold(I) were 11 to 38% too small, and those of square-planar gold(III) up to 1.9 mm/s off, most of all where the measured one is near zero."}, "notes": ["Spin–orbit coupling is left out, which can move the gradients at and beside Ir, Au and Sn. In our tests it moved some heavy elements' by next to nothing, and Bi's in Bi₂Se₃ by over half.", "The line was fitted to shifts from −1.47 to +2.45 mm/s, so one outside that range may be further off.", "The remaining notes are on the crystal's structure and ground state.", "r²SCAN puts grey tin, the reference for Sn, about 0.1 eV per atom too far below white tin, the metal (against the real difference in Mehl et al., arXiv:2010.07168). So a metal's formation energy can be about 0.1 eV too high for each Sn atom, as our fit to measured intermetallics also finds, with a wide scatter. That changes its energy above the hull only where elemental Sn is a competing phase."], "structure": {"cell": {"a": 4.668, "b": 6.639, "c": 13.852}, "sites": [["Ir", "2a", 0, 0, 0], ["Au", "4i", 0, 0, 0.3367], ["Sn", "4h", 0, 0.2656, 0.5], ["Sn", "8l", 0, 0.2452, 0.1622]], "relaxed_in": "r²SCAN", "starting_structure": "a calculated one from the Alexandria database"}, "values": {"sites": {"Au": {"isomer_shift_mm_per_s": null, "quadrupole_splitting_mm_per_s": -0.08}}}, "ground_state": {"method": "r²SCAN", "program": "dft", "energy_above_hull_meV_per_atom": 45, "magnetic_order": "none"}, "notes_on_the_results": {"notes": ["The parameters are for atoms at rest. Velocities are for the γ ray of 77.3 keV. The splitting has the sign of eQVzz, for the ground level's tabulated quadrupole moment Q of +547 mb (Stone, IAEA, INDC(NDS)-0833, 2021).", "At Au the isomer shift comes out as +2.93 mm/s.", "At Au, a coarser mesh of k-points changes the quadrupole splitting by 0.03 mm/s.", "So its gradient, in 10²¹ V/m², isn't given as a value: Vzz = −0.72 along b and η = 0.72.", "By Löwdin's projections in the DFT code, Au's d orbitals hold 9.58 electrons, and dxy + dx²−y² − (dxz + dyz)/2 − dz² is +0.01, with z along the axis of Vzz. These counts move charge from anions to cations, so they compare only between sites with like neighbours, and to about 0.03 electron. A positive imbalance makes Vzz more positive, but uneven p orbitals, which aren't counted, often outweigh it.", "The isomer shift is against a source in Pt, from the density at the nucleus by a straight line that is fitted to the measured shifts of 12 sites. It misses those by nearly a fifth of their range, so the shift isn't given as a value."]}, "run_times": {"this_property": ["r²SCAN single point with electric field gradients (9 atoms, 2,000 k-points): 2.0 min on 4 vCPUs (Intel Xeon).", "r²SCAN single point with electric field gradients on a coarser k-mesh as a check (9 atoms, 960 k-points): 1.7 min on 4 vCPUs (Intel Xeon).", "r²SCAN single point (9 atoms, 432 k-points): 36 s on 4 vCPUs (AMD EPYC).", "Together these used 17 vCPU-minutes."]}}